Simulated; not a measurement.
{"formula": "C4H5CdClN2O3", "space_group": "P2_1/c", "property": "orbital make-up of the electronic states", "method": {"name": "r²SCAN+rVV10, with Löwdin's projections of the states", "program": "our DFT code", "known_error": "In our tests on 61 crystals, our DFT code and VASP agreed within 0.05 eV on a centre and 1 point on a share nine times in ten, but another choice of orbitals often changes a share by 10 to 60% of itself, and typically moves a centre by 0.1 eV, or by 0.3 for an early metal's d and 0.7 for a metal's p."}, "notes": ["Our DFT code projects the states on free atoms' orbitals, made orthogonal by Löwdin's method, and our own script averages over energy, so counts and shares are approximate.", "A shell's centre is the mean energy of the middle 80% of its filled states, over all its element's atoms, and its marks are the means around their 10% and 90% points. Its count includes its share of the bonds, so a formally empty shell has one too.", "What a shell has below the lowest energy that is counted, as in the 2s bands of N, O and F, is left out, so its count can be short.", "In our tests against measurement (in arXiv:1505.05245 and arXiv:2007.11150), r²SCAN put the d states of Zn and Cd 1.6 to 3.2 eV too high.", "Energies are from the valence-band top, and states are counted down to −12 eV, or −17 for Cd 4d. A shell may have gaps between its marks, so its centre is a mean and needn't be a level. Weight in a distant band can pull a mark far out, and the centre too.", "The shares of the highest filled and the lowest empty state are means over any states that are degenerate with them. Those within 0.3 eV can differ, since a flatter band nearby can outweigh that state.", "The rest of the states lies in shells that aren't named, such as most elements' outer s, or in no orbital, as between the atoms. Most metals' empty p shells aren't projected on, so their neighbours' counts and shares take in part of that weight.", "The remaining notes are on the crystal's structure and ground state.", "The gap in r²SCAN+rVV10 is typically 20 to 30% too narrow, by our tests."], "values": {"filled_shells": {"Cd 4d": {"electrons_per_atom": 10.0, "centre_eV": -6.06, "lower_mark_eV": -6.8, "upper_mark_eV": -4.5}, "C 2p": {"electrons_per_atom": 2.6, "centre_eV": -4.44, "lower_mark_eV": -9.5, "upper_mark_eV": -0.3}, "O 2p": {"electrons_per_atom": 4.9, "centre_eV": -3.17, "lower_mark_eV": -7.2, "upper_mark_eV": -0.6}, "N 2p": {"electrons_per_atom": 3.4, "centre_eV": -4.59, "lower_mark_eV": -9.5, "upper_mark_eV": -0.4}, "H 1s": {"electrons_per_atom": 0.5, "centre_eV": -6.36, "lower_mark_eV": -9.4, "upper_mark_eV": -4.0}, "Cl 3p": {"electrons_per_atom": 5.7, "centre_eV": -1.37, "lower_mark_eV": -3.0, "upper_mark_eV": -0.5}}, "shares_within_0.3_eV_of_the_valence_band_top_percent": {"C 2p": 59, "N 2p": 30, "O 2p": 7, "Cl 3p": 2, "the rest": 1}, "shares_within_0.3_eV_of_the_conduction_band_bottom_percent": {"C 2p": 41, "N 2p": 32, "O 2p": 20, "H 1s": 1, "the rest": 6}, "shares_of_the_highest_filled_state_percent": {"C 2p": 60, "N 2p": 36, "O 2p": 3, "the rest": 1}, "shares_of_the_lowest_empty_state_percent": {"C 2p": 38, "N 2p": 35, "O 2p": 20, "the rest": 7}}, "structure": {"cell": {"a": 6.837, "b": 10.279, "c": 10.858, "beta": 112.74}, "sites": [["Cd", "4e", 0.1859, 0.141, 0.4989], ["C", "4e", 0.2248, 0.1442, 0.2106], ["C", "4e", 0.2423, 0.0725, 0.0972], ["C", "4e", 0.2622, 0.5681, 0.4491], ["C", "4e", 0.2745, 0.5597, 0.5791], ["O", "4e", 0.192, 0.235, 0.6984], ["O", "4e", 0.2396, 0.0781, 0.3123], ["O", "4e", 0.4422, 0.6441, 0.9097], ["N", "4e", 0.213, 0.1391, 0.9856], ["N", "4e", 0.2247, 0.0529, 0.8979], ["H", "4e", 0.2107, 0.0868, 0.8066], ["H", "4e", 0.2784, 0.649, 0.3904], ["H", "4e", 0.3007, 0.6385, 0.6492], ["H", "4e", 0.3726, 0.5651, 0.8606], ["H", "4e", 0.3932, 0.6467, 0.9828], ["Cl", "4e", 0.2177, 0.589, 0.1139]], "relaxed_in": "r²SCAN+rVV10", "starting_structure": "a measured one from the Crystallography Open Database"}, "ground_state": {"method": "r²SCAN+rVV10", "program": "our DFT code", "energy_above_hull_meV_per_atom": 164, "magnetic_order": "none"}, "run_times": {"this_property": ["Our DFT code, r²SCAN+rVV10 single point with density of states (64 atoms, 36 k-points, 324-point k-mesh for the density of states): 2.7 min on 16 vCPUs (AMD EPYC)."]}}